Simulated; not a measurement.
{"formula": "CaAu", "space_group": "Pnma", "property": "electric field gradients and quadrupole couplings", "method": {"name": "r²SCAN", "program": "dft", "known_error": "These runs use's own PAW data, which differ from the ground state's."}, "notes": ["The gradients are for atoms at rest. Vzz is the tensor's principal value of largest size. A coupling is the size of eQVzz/h, for the isotope's tabulated quadrupole moment Q (Stone, IAEA, INDC(NDS)-0833, 2021).", "Spin–orbit coupling is left out, which can move the gradients at and beside Au. In our tests it moved some heavy elements' by next to nothing, and Bi's in Bi₂Se₃ by over half."], "caution": "Some of these results are doubtful; see the notes after them.", "values": {"sites": {"Ca": {"Vzz_1e21_V_per_m2": -1.21, "asymmetry": 0.75, "isotope": "43Ca", "quadrupole_coupling_size_MHz": 1.19, "highest_NQR_line_MHz": 0.239}, "Au": {"Vzz_1e21_V_per_m2": 13.2, "asymmetry": 0.63, "Vzz_axis": "at 90° to its shortest bond (to Au)", "isotope": "197Au", "quadrupole_coupling_size_MHz": 174, "highest_NQR_line_MHz": 92.7}}}, "structure": {"cell": {"a": 7.487, "b": 4.578, "c": 5.859}, "sites": [["Ca", "4c", 0.1808, 0.25, 0.1366], ["Au", "4c", 0.0403, 0.25, 0.6429]], "relaxed_in": "r²SCAN", "starting_structure": "a calculated one from the Alexandria database"}, "ground_state": {"method": "r²SCAN", "program": "dft", "energy_above_hull_meV_per_atom": 0, "magnetic_order": "none"}, "notes_on_the_results": {"notes": ["By Löwdin's projections in the DFT code, Au's d orbitals hold 9.71 electrons, and dxy + dx²−y² − (dxz + dyz)/2 − dz² is −0.01, with z along the axis of Vzz. These counts move charge from anions to cations, so they compare only between sites with like neighbours, and to about 0.03 electron. A positive imbalance makes Vzz more positive, but uneven p orbitals, which aren't counted, often outweigh it.", "The gradient at Au is less sure than the known error says. Those of linear gold(I) were 11 to 38% too small, and those of square-planar gold(III) up to 1.9 mm/s off, most of all where the measured one is near zero.", "At Ca, a coarser mesh of k-points may change the gradient by up to a quarter, or by 0.04 × 10²¹ V/m² where it is small."]}, "run_times": {"this_property": ["r²SCAN single point with electric field gradients (8 atoms, 1,920 k-points): 2.4 min on 4 vCPUs (Intel Xeon).", "r²SCAN single point with electric field gradients on a coarser k-mesh as a check (8 atoms, 960 k-points): 41 s on 4 vCPUs (Intel Xeon).", "r²SCAN single point (8 atoms, 480 k-points): 53 s on 4 vCPUs (Intel Xeon).", "Together these used 16 vCPU-minutes."]}}